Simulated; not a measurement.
{"formula": "SrSn2F6", "space_group": "C2/c", "property": "electric field gradients and quadrupole couplings", "method": {"name": "r²SCAN", "program": "dft", "known_error": "In our tests on 74 crystals, 83 quadrupole couplings of various elements lay typically 10% from the measured ones, and within 25% four times in five, though small ones can be far off."}, "notes": ["The gradients are for atoms at rest. Vzz is the tensor's principal value of largest size. A coupling is the size of eQVzz/h, for the isotope's tabulated quadrupole moment Q (Stone, IAEA, INDC(NDS)-0833, 2021). A site's number counts its element's sites in the structure's order.", "Spin–orbit coupling is left out, which can move the gradients at and beside Sn. In our tests it moved some heavy elements' by next to nothing, and Bi's in Bi₂Se₃ by over half.", "The remaining notes are on the crystal's structure and ground state.", "The gap of a halide in r²SCAN is typically 25 to 35% too narrow, by our tests."], "caution": "The crystal's structure or ground state is in some doubt; see the notes after the results.", "values": {"sites": {"Sr": {"Vzz_1e21_V_per_m2": -5.17, "asymmetry": 0.24, "Vzz_axis": "along c", "isotope": "87Sr", "quadrupole_coupling_size_MHz": 38.1, "highest_NQR_line_MHz": 6.32}, "Sn": {"Vzz_1e21_V_per_m2": -24.8, "asymmetry": 0.11}, "F1": {"Vzz_1e21_V_per_m2": 7.36, "asymmetry": 0.06}, "F2": {"Vzz_1e21_V_per_m2": 6.14, "asymmetry": 0.23}, "F3": {"Vzz_1e21_V_per_m2": 6.75, "asymmetry": 0.15}}}, "structure": {"cell": {"a": 11.547, "b": 7.908, "c": 7.944, "beta": 124}, "sites": [["Sr", "4e", 0, 0.1356, 0.25], ["Sn", "8f", 0.1671, 0.4114, 0.7657], ["F", "8f", 0.0831, 0.3567, 0.1267], ["F", "8f", 0.1326, 0.0115, 0.5976], ["F", "8f", 0.2048, 0.3942, 0.5327]], "relaxed_in": "r²SCAN", "starting_structure": "a calculated one from the Alexandria database"}, "ground_state": {"method": "r²SCAN", "program": "dft", "energy_above_hull_meV_per_atom": 18, "magnetic_order": "none"}, "notes_on_the_results": {"notes": ["The remaining notes are on the crystal's structure and ground state.", "The crystal lies 18 meV per atom above another structure of this formula, one built by analogy in space group P-1."]}, "run_times": {"this_property": ["r²SCAN single point with electric field gradients (18 atoms, 144 k-points): 10 s on 16 vCPUs (AMD EPYC)."]}}